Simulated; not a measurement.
{"formula": "Ba3BiRu2O9", "space_group": "C2/c", "property": "orbital make-up of the electronic states", "method": {"name": "r²SCAN, with Löwdin's projections of the states", "program": "our DFT code", "known_error": "In our tests on 61 crystals, our DFT code and VASP agreed within 0.05 eV on a centre and 1 point on a share nine times in ten, but another choice of orbitals often changes a share by 10 to 60% of itself, and typically moves a centre by 0.1 eV, or by 0.3 for an early metal's d and 0.7 for a metal's p."}, "notes": ["Our DFT code projects the states on free atoms' orbitals, made orthogonal by Löwdin's method, and our own script averages over energy, so counts and shares are approximate.", "A shell's centre is the mean energy of the middle 80% of its filled states, over all its element's atoms, and its marks are the means around their 10% and 90% points. Its count includes its share of the bonds, so a formally empty shell has one too.", "What a shell has below the lowest energy that is counted, as in the 2s bands of N, O and F, is left out, so its count can be short.", "Energies are from the valence-band top, and states are counted down to −12 eV, or −17 for Ba 5p and Bi 6s. A shell may have gaps between its marks, so its centre is a mean and needn't be a level. Weight in a distant band can pull a mark far out, and the centre too.", "The shares of the highest filled and the lowest empty state are means over any states that are degenerate with them. Those within 0.3 eV can differ, since a flatter band nearby can outweigh that state.", "The rest of the states lies in shells that aren't named, such as most elements' outer s, or in no orbital, as between the atoms. Most metals' empty p shells aren't projected on, so their neighbours' counts and shares take in part of that weight.", "The empty d shell of Ba is projected on for the shares, and not for the counts.", "The d shell of Ba is wide enough to take in part of the neighbours' states, so its weight in the filled states can be too high.", "These states are calculated without spin–orbit coupling, which would split Ba 5p and Bi 6p.", "The remaining notes are on the crystal's structure and ground state.", "The ground state's band edges weren't searched for again with spin–orbit coupling, so its gap with that may be too wide. The ground state's two gaps alone don't show whether spin–orbit coupling has inverted the bands.", "The magnetic orders were compared without spin–orbit coupling, which is strong on Ru, and can change which is lowest.", "r²SCAN can choose the wrong magnetic order, or give one to a crystal that really has none."], "caution": "The crystal's structure or ground state is in some doubt; see the notes after the results.", "structure": {"cell": {"a": 5.962, "b": 10.307, "c": 14.76, "beta": 90.95}, "sites": [["Ba", "4e", 0, 0.002, 0.25], ["Ba", "8f", 0.0045, 0.334, 0.6016], ["Bi", "4a", 0, 0, 0], ["Ru", "8f", 0.0106, 0.3332, 0.1635], ["O", "4e", 0, 0.4891, 0.25], ["O", "8f", 0.0276, 0.1742, 0.0945], ["O", "8f", 0.2079, 0.4101, 0.4188], ["O", "8f", 0.2323, 0.2569, 0.2572], ["O", "8f", 0.2393, 0.0903, 0.8993]], "relaxed_in": "r²SCAN", "starting_structure": "a measured one from the Crystallography Open Database"}, "values": {"filled_shells": {"Ba 5p": {"electrons_per_atom": 5.9, "centre_eV": -12.15, "lower_mark_eV": -12.4, "upper_mark_eV": -11.4}, "Bi 6s": {"electrons_per_atom": 1.7, "centre_eV": -8.49, "lower_mark_eV": -10.6, "upper_mark_eV": -1.1}, "Bi 6p": {"electrons_per_atom": 1.2, "centre_eV": -5.33, "lower_mark_eV": -6.5, "upper_mark_eV": -2.4}, "Ru 4d": {"electrons_per_atom": 5.7, "centre_eV": -4.22, "lower_mark_eV": -6.4, "upper_mark_eV": -0.5}, "O 2p": {"electrons_per_atom": 5.0, "centre_eV": -3.35, "lower_mark_eV": -6.0, "upper_mark_eV": -1.4}}, "shares_within_0.3_eV_of_the_valence_band_top_percent": {"Ru 4d": 53, "O 2p": 39, "Ba 5d": 3, "Bi 6s": 1, "Bi 6p": 1, "the rest": 3}, "shares_within_0.3_eV_of_the_conduction_band_bottom_percent": {"Ru 4d": 67, "O 2p": 26, "Ba 5d": 3, "Bi 6p": 1, "the rest": 3}, "shares_of_the_highest_filled_state_percent": {"Ru 4d": 47, "O 2p": 47, "Ba 5d": 3, "Bi 6p": 1, "the rest": 2}, "shares_of_the_lowest_empty_state_percent": {"Ru 4d": 73, "O 2p": 21, "Ba 5d": 3, "Bi 6p": 1, "the rest": 3}}, "ground_state": {"method": "r²SCAN", "program": "our DFT code", "energy_above_hull_meV_per_atom": 6, "magnetic_order": "antiferromagnetic"}, "notes_on_the_results": {"notes": ["The highest energy at which Ba 5p holds most of the states is −11.76 eV, and the next band begins 1.15 eV above that.", "The remaining notes are on the crystal's structure and ground state.", "Without a U, the gap in r²SCAN of a compound with moments on an open d shell can be several times too narrow."]}, "run_times": {"this_property": ["Our DFT code, r²SCAN single point with density of states, 2 runs (30 atoms, 108 k-points, 484-point k-mesh for the density of states, spin-polarised): 5.6 to 6.6 min each on 16 vCPUs (AMD EPYC).", "Of these, the runs added for the analysis of the shells (methods run: r²SCAN) used 90 vCPU-minutes.", "Of these, the runs added for the analysis of the band edges (methods run: r²SCAN) used 1.8 vCPU-hours.", "A calculation may also rest on runs that weren't added for it."]}}